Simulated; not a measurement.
{"formula": "Mn6AlGe", "space_group": "P4/mmm", "property": "Bader charges", "method": {"name": "r²SCAN, with Bader's analysis of the density", "program": "our DFT code", "known_error": "In our tests on over 100 crystals, our DFT code's and VASP's mean charges of an element differed by 0.01 e in the median, and by about 0.3 e at most, in perchlorates, where our DFT code's match a calculation with all the electrons."}, "notes": ["Sites are numbered by element in the order of the structure's list, and are given only where an element's atoms differ by 0.05 e or more.", "A Bader charge is not an oxidation state: in a salt it's usually smaller, and in an alloy it also counts how the atoms share the space.", "Our own script averages the atoms' charges, and gives any maximum of the density on a bond between two like atoms of a non-metal or metalloid to those atoms.", "Electrons between the atoms, as in an electride, count as an atom's unless the density has a maximum there.", "The remaining notes are on the crystal's structure and ground state.", "r²SCAN can give a metal moments that are too large, or that the real one lacks, and can choose the wrong order.", "r²SCAN's large moments on Mn made several metals' volumes over 5% too large in our tests."], "caution": "The crystal's structure or ground state is in some doubt; see the notes after the results.", "structure": {"cell": {"a": 3.797, "c": 7.263}, "sites": [["Mn", "1a", 0, 0, 0], ["Mn", "1d", 0.5, 0.5, 0.5], ["Mn", "4i", 0, 0.5, 0.2487], ["Al", "1b", 0, 0, 0.5], ["Ge", "1c", 0.5, 0.5, 0]], "relaxed_in": "r²SCAN", "starting_structure": "a calculated one from the Open Quantum Materials Database"}, "values": {"mean_charges_e": {"Mn": -0.01, "Al": 0.84, "Ge": -0.77}, "charges_of_unlike_sites_e": {"Mn1": 0.37, "Mn2": -0.03, "Mn3": -0.1}, "mean_basin_volumes_Å3": {"Mn": 13.0, "Al": 10.1, "Ge": 16.6}}, "ground_state": {"method": "r²SCAN", "program": "our DFT code", "energy_above_hull_meV_per_atom": null, "magnetic_order": "ferrimagnetic", "kind_of_order_is_decided_in_this_method": null}, "notes_on_the_results": {"notes": ["The remaining notes are on the crystal's structure and ground state.", "The crystal's relaxation moved far from the starting structure.", "An antiferromagnet with a longer period may be lower."]}, "run_times": {"this_property": ["Our DFT code, r²SCAN single point with Bader charges (8 atoms, 810 k-points, spin-polarised): 60 s on 4 vCPUs (Intel Xeon)."]}}